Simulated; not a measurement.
{"material": "amorphous As₁₇Ge₁₄Se₆₉", "family": "selector and phase-change alloys", "design": {"base": "Se", "second": "As", "second_percent": 17, "third": "Ge", "third_percent": 14, "fourth": null, "fourth_percent": 0}, "nominal_atomic_percent": {"As": 17.0, "Ge": 14.0, "Se": 69.0}, "method": "One cell of this glass, which learned potentials quenched from the melt and DFT then relaxed. One cell's values scatter about the glass's. The melts were cooled under a load, which was chosen to bring six trial glasses near their measured densities. So fast a quench leaves more disorder than a real glass has, and the composition may really crystallise or unmix. VASP then calculated the cells in r²SCAN+rVV10 at one k-point, without spin. A cell counts as relaxed if no force is over 0.15 eV/Å. A learned potential proposes how the ions follow a strain or a field, and directions in which it slides are pinned. That can leave one cell's modulus a fifth too high. The moduli are Voigt's averages, an upper bound. Neighbours are counted within 0.4 Å of the sum of their covalent radii but not across four-membered rings, and their means are over the atoms. The mean bond length averages each kind of bond's median. The formation energy is from the elements' crystals and molecules, whose runs had their own cutoff and k-meshes, with no correction. The electrons' responses are plain r²SCAN's. The spectrum is of independent electrons on a finer mesh, with the empty bands raised by HSE06's shift. Tauc's line is fitted where α is 100,000 to 400,000 per cm. The index is at 1550 nm, from that spectrum alone. The index leaves out the defects' absorption, below the Tauc gap or under 0.25 eV in r²SCAN. A nearly gapless cell's index can be a fifth from the others'.", "check_against_measurements": {"summary": "Against measurements on chalcogenide films and glasses, this method's mean error, and its root-mean-square error in a change, were: density 3% low and 4% (32 cases, and 1 with no value); Young's modulus 14% low and 20% (32 cases); index 7% high and 11% (18 cases); dielectric constant κ 4% high and 24% (8 cases, and 2 with no value); Tauc gap 22% low and 29% (27 cases). Over amorphous materials of all sorts, they were 1% high and 2% for 50 bond lengths, and 1% high and 13% for 53 coordination numbers. Between like materials the Tauc gap did no better than predicting no change. There were too few cases to judge dielectric constant κ. No formation energy or thermal conductivity was compared.", "properties": {"density": {"bar": "met", "least_change_taken_as_resolved": "10%"}, "Young's modulus": {"bar": "missed, with an error in a change of 20%, against a bar of 13% and 44% for predicting no change", "least_change_taken_as_resolved": "22%"}, "refractive index": {"bar": "missed, with an error in a change of 11%, against a bar of 3.5% and 22% for predicting no change", "least_change_taken_as_resolved": "13%"}, "mean bond length": {"bar": "missed, with an error in a change of 2.7% among films, against a bar of 2% and 22% for predicting no change", "least_change_taken_as_resolved": "4%"}, "mean coordination number": {"bar": "missed, with an error in a change of 13% (15% among films), against a bar of 10% and 69% for predicting no change", "least_change_taken_as_resolved": "17%"}}, "failed": {"Tauc gap, between like materials": "an error in a change of 29%, against a bar of 9% and 24% for predicting no change"}}, "atoms_in_the_cell": {"As": 16, "Ge": 14, "Se": 67}, "density_g_per_cm3": 4.188, "youngs_modulus_gpa": 12.601, "mean_coordination": 2.474, "mean_bond_length_angstrom": 2.397, "formation_energy_ev_per_atom": -0.099, "bulk_modulus_gpa": 10.748, "shear_modulus_gpa": 4.829, "failures": [], "structure_from_the_learned_potential": {"cubic_cell_side_angstrom": 14.44, "positions_angstrom": {"As": [[9.054, 2.966, 8.037], [12.623, 2.716, 8.843], [7.982, 4.43, 4.578], [7.593, 7.116, 1.087], [5.828, 13.547, 4.29], [10.869, 6.821, 0.139], [13.089, 12.762, 2.571], [14.244, 10.041, 6.655], [11.797, 6.222, 9.165], [2.214, 7.655, 7.031], [1.366, 3.057, 12.487], [11.112, 2.003, 4.651], [11.003, 8.505, 6.569], [5.708, 13.174, 1.108], [4.464, 6.435, 14.118], [12.467, 13.768, 6.116]], "Ge": [[2.339, 4.532, 3.183], [1.12, 11.62, 0.008], [4.15, 1.266, 11.181], [10.883, 12.546, 11.897], [3.928, 4.943, 10.751], [5.553, 8.329, 8.11], [0.151, 2.897, 5.669], [5.929, 12.55, 10.599], [8.934, 7.992, 4.18], [8.739, 13.129, 13.965], [12.406, 4.529, 12.248], [6.575, 1.069, 8.668], [12.883, 11.882, 9.09], [2.124, 7.865, 2.201]], "Se": [[6.137, 3.048, 3.908], [2.731, 10.127, 2.701], [14.115, 12.579, 4.749], [13.799, 6.439, 12.094], [6.97, 10.583, 11.487], [4.022, 12.655, 5.605], [10.268, 10.515, 10.757], [7.729, 2.635, 10.028], [13.211, 10.342, 2.427], [13.996, 5.145, 6.244], [6.373, 11.676, 2.871], [7.7, 0.188, 1.01], [11.935, 4.549, 7.195], [1.09, 11.686, 12.071], [12.81, 13.469, 10.856], [5.69, 3.899, 1.711], [0.093, 1.721, 7.737], [0.084, 8.094, 8.136], [11.248, 12.076, 7.375], [4.473, 0.231, 2.699], [7.557, 1.704, 6.594], [3.348, 8.426, 8.994], [8.813, 8.977, 2.037], [4.904, 3.296, 12.177], [0.561, 13.533, 1.269], [9.851, 7.323, 8.397], [5.666, 8.391, 0.382], [2.439, 3.081, 5.105], [3.316, 10.851, 0.54], [3.434, 3.368, 1.406], [10.604, 14.093, 4.614], [3.214, 10.697, 11.721], [11.436, 4.478, 14.366], [0.574, 11.852, 8.129], [8.774, 7.048, 13.422], [7.226, 9.708, 8.985], [10.957, 6.875, 4.75], [10.996, 12.35, 14.273], [13.416, 1.92, 3.845], [2.219, 7.291, 14.339], [5.567, 11.319, 6.735], [5.336, 9.096, 5.822], [7.245, 13.249, 8.741], [9.939, 2.21, 2.57], [1.604, 4.443, 10.511], [6.999, 6.606, 4.4], [14.36, 7.287, 2.933], [12.439, 9.81, 10.153], [7.286, 11.259, 13.949], [5.695, 14.259, 12.243], [10.799, 1.257, 8.271], [6.451, 6.102, 8.357], [4.631, 6.977, 11.754], [3.491, 6.538, 3.636], [9.103, 14.082, 11.817], [13.772, 10.069, 0.179], [4.212, 1.195, 8.815], [9.304, 4.473, 2.541], [10.608, 4.749, 10.632], [3.777, 11.963, 9.82], [0.118, 4.994, 2.42], [1.907, 0.815, 11.768], [1.993, 9.696, 5.73], [9.082, 9.711, 5.797], [11.918, 7.773, 12.61], [4.518, 4.827, 8.435], [13.494, 2.433, 12.08]]}}, "structure_relaxed_by_dft": {"cubic_cell_side_angstrom": 14.385, "positions_angstrom": {"As": [[8.986, 3.069, 8.135], [12.626, 2.754, 8.942], [7.959, 4.364, 4.533], [7.642, 7.16, 0.946], [5.701, 13.507, 4.425], [10.98, 7.177, 14.278], [12.965, 12.649, 2.418], [14.126, 10.034, 6.53], [11.642, 6.326, 9.359], [2.104, 7.574, 6.914], [1.411, 2.961, 12.521], [11.154, 2.182, 4.553], [10.93, 8.441, 6.652], [5.749, 13.16, 1.205], [4.466, 6.379, 14.089], [12.457, 13.821, 5.992]], "Ge": [[2.302, 4.539, 3.219], [1.113, 11.479, 14.286], [4.115, 1.14, 11.231], [10.866, 12.501, 11.79], [3.92, 4.825, 10.748], [5.447, 8.266, 8.038], [0.264, 2.926, 5.765], [5.906, 12.408, 10.619], [8.881, 7.908, 4.192], [8.776, 13.001, 13.979], [12.446, 4.531, 12.297], [6.553, 1.032, 8.746], [12.815, 11.973, 8.918], [2.054, 7.865, 2.166]], "Se": [[6.18, 2.892, 3.846], [2.644, 10.143, 2.621], [13.995, 12.5, 4.611], [13.889, 6.375, 11.887], [6.966, 10.464, 11.511], [3.836, 12.597, 5.623], [10.216, 10.539, 10.545], [7.673, 2.63, 10.112], [13.121, 10.227, 2.333], [14.037, 5.164, 6.319], [6.255, 11.62, 2.998], [7.875, 0.082, 1.194], [12.0, 4.579, 7.321], [1.029, 11.48, 11.905], [12.773, 13.489, 10.748], [5.61, 3.908, 1.743], [0.153, 1.75, 7.834], [14.369, 8.052, 7.999], [11.139, 12.226, 7.263], [4.485, 0.285, 2.722], [7.523, 1.753, 6.696], [3.223, 8.362, 8.878], [8.823, 8.942, 2.06], [4.814, 3.185, 12.244], [0.491, 13.407, 1.113], [9.676, 7.243, 8.436], [5.643, 8.375, 0.355], [2.538, 3.096, 5.15], [3.334, 10.813, 0.457], [3.376, 3.347, 1.434], [10.583, 14.228, 4.534], [3.173, 10.538, 11.613], [11.52, 4.821, 0.037], [0.571, 11.861, 7.958], [8.838, 7.321, 13.217], [7.105, 9.644, 8.968], [10.891, 6.798, 4.839], [11.01, 12.095, 14.141], [13.508, 1.868, 3.97], [2.217, 7.247, 14.26], [5.43, 11.249, 6.7], [5.303, 9.029, 5.74], [7.235, 13.158, 8.781], [10.081, 2.352, 2.422], [1.578, 4.34, 10.527], [6.933, 6.537, 4.327], [14.257, 7.262, 2.954], [12.378, 9.857, 9.859], [7.257, 11.183, 13.971], [5.625, 14.072, 12.321], [10.757, 1.375, 8.251], [6.361, 6.04, 8.272], [4.642, 6.867, 11.708], [3.457, 6.554, 3.597], [9.104, 14.053, 11.858], [13.757, 9.873, 0.112], [4.182, 1.124, 8.866], [9.228, 4.531, 2.463], [10.606, 4.62, 10.695], [3.779, 11.845, 9.755], [0.069, 4.972, 2.449], [1.853, 0.702, 11.768], [1.928, 9.625, 5.619], [9.081, 9.68, 5.752], [12.002, 7.798, 12.144], [4.474, 4.697, 8.425], [13.432, 2.386, 12.318]]}}, "run_times": ["melt and quench on a learned NEP in LAMMPS, and an anneal on PET-MAD-S 1.6, 6 runs (97 to 103 atoms): 1,070 to 1,541 s each on 4 vCPUs (AMD EPYC).", "r²SCAN+rVV10 relaxation in VASP, 6 runs (97 to 103 atoms): 416 to 2,068 s each on 16 vCPUs (AMD EPYC, Intel Xeon).", "r²SCAN response to a field in VASP, 3 runs (97 to 103 atoms): 1,708 to 2,822 s each on 16 vCPUs (AMD EPYC).", "r²SCAN+rVV10 force constants in VASP, 3 runs (97 to 103 atoms): 502 to 873 s each on 16 vCPUs (AMD EPYC).", "r²SCAN+rVV10 elastic constants in VASP, 6 runs (97 to 103 atoms): 835 to 1,586 s each on 16 vCPUs (AMD EPYC, Intel Xeon).", "HSE06 levels in VASP, 4 runs (97 to 103 atoms): 179 to 1,225 s each on 16 vCPUs (AMD EPYC, Intel Xeon).", "r²SCAN optical spectrum in VASP, 4 runs (97 to 103 atoms): 595 to 835 s each on 16 vCPUs (AMD EPYC).", "r²SCAN response to a field in VASP, with no result: 288 s on 16 vCPUs (AMD EPYC)."]}